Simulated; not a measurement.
{"formula": "La3Ni2Ga4", "space_group": "C2/m", "property": "electric field gradients and quadrupole couplings", "method": {"name": "r²SCAN", "program": "our DFT code", "known_error": "In our tests on 74 crystals, 83 quadrupole couplings of various elements lay typically 10% from the measured ones, and within 25% four times in five, though small ones can be far off."}, "notes": ["The gradients are for atoms at rest. Vzz is the tensor's principal value of largest size. A coupling is the size of eQVzz/h, for the isotope's tabulated quadrupole moment Q (Stone, IAEA, INDC(NDS)-0833, 2021). A site's number counts its element's sites in the structure's order.", "The gradient at Ni is less sure than the known error says. In our repeats of gradients over 0.3 × 10²¹ V/m² that passed our other checks, our DFT code's and VASP's sizes differed by over a quarter at 17 of 48 sites of Ni and 12 of 44 of Ir, against 4% of all others."], "caution": "Some of these results are doubtful; see the notes after them.", "values": {"sites": {"La1": {"Vzz_1e21_V_per_m2": 9.3, "asymmetry": 0.56, "isotope": "139La", "quadrupole_coupling_size_MHz": 46.3, "highest_NQR_line_MHz": 9.6}, "La2": {"Vzz_1e21_V_per_m2": 7.53, "asymmetry": 0.69, "isotope": "139La", "quadrupole_coupling_size_MHz": 37.5, "highest_NQR_line_MHz": 7.63}, "Ni": {"Vzz_1e21_V_per_m2": 8.73, "asymmetry": 0.07, "isotope": "61Ni", "quadrupole_coupling_size_MHz": 34.2, "highest_NQR_line_MHz": 17.1}, "Ga1": {"Vzz_1e21_V_per_m2": 6.3, "asymmetry": 0.58, "Vzz_axis": "at 87° to its shortest bond (to Ni)", "isotope": "69Ga", "quadrupole_coupling_size_MHz": 26.0, "highest_NQR_line_MHz": 13.7}, "Ga2": {"Vzz_1e21_V_per_m2": 6.85, "asymmetry": 0.5, "Vzz_axis": "at 85° to its shortest bond (to Ni)", "isotope": "69Ga", "quadrupole_coupling_size_MHz": 28.3, "highest_NQR_line_MHz": 14.7}}}, "structure": {"cell": {"a": 11.07, "b": 4.338, "c": 8.603, "beta": 109.8}, "sites": [["La", "2a", 0, 0, 0], ["La", "4i", 0.3207, 0, 0.3599], ["Ni", "4i", 0.3977, 0, 0.7313], ["Ga", "4i", 0.0246, 0, 0.3565], ["Ga", "4i", 0.2604, 0, 0.9159]], "relaxed_in": "r²SCAN", "starting_structure": "a calculated one from the Alexandria database"}, "ground_state": {"method": "r²SCAN", "program": "our DFT code", "energy_above_hull_meV_per_atom": 65, "magnetic_order": "none"}, "notes_on_the_results": {"notes": ["By Löwdin's projections, Ga1's p orbital along the axis of Vzz holds 0.71 electrons, and the two across it 0.83 each on average; Ga2's p orbital along the axis of Vzz holds 0.67 electrons, and the two across it 0.80 each on average. These counts move charge from anions to cations, so they compare only between sites with like neighbours, and to about 0.03 electron. In our tests an imbalance of under 0.2 electron followed the gradient poorly.", "At La1, La2 and Ni, a coarser mesh of k-points may change the gradient by up to a quarter, or by 0.04 × 10²¹ V/m² where it is small."]}, "run_times": {"this_property": ["Our DFT code, r²SCAN single point with electric field gradients, 2 runs (9 atoms): 17 s (972 k-points) and 50 s (2,304 k-points) on 16 vCPUs (AMD EPYC).", "Our DFT code, r²SCAN single point (9 atoms, 480 k-points): 17 s on 16 vCPUs (AMD EPYC).", "Together these used 22 vCPU-minutes."]}}